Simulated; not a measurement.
{"step": "SiClI* → SiCl* + I*", "face": "TaSi₂(10-12)", "about": "Part of a network of reactions for the thermal atomic layer deposition of TaSi2 on itself. The slab was cut from the crystal at rev-vdW-DF2's lattice (a = 4.800, c = 6.586 Å), and is 7.6 Å thick, with its lowest 52% of atoms held and Si outermost. In rev-vdW-DF2 it had the lowest surface energy of 24 endings of 6 low-index faces that aren't polar, each in its smallest cell, at chemical potentials midway between those of the film's equilibria with its two neighbouring solids. In rev-vdW-DF2's tests of this slab with Cl, CO and an adatom, a finer k-mesh than the energies' moved an energy of adsorption by up to 0.009 eV (0.6%), a wider cell (where the site was the same) by 0.01 eV (0.7%), and more held layers by 0.06 eV (3.8%), where the percentages are of those energies' mean size.", "method": "Plane-wave PAW DFT in our DFT code. rev-vdW-DF2 made the structures and vibrations, from starts that learned potentials proposed, and r²SCAN+rVV10, optB88-vdW and RPBE are single points on those structures. optB88-vdW is close kin to rev-vdW-DF2, so their agreement shows little, and RPBE has no dispersion, so it binds large fragments too weakly. A star marks what is adsorbed. Each fragment is alone in its cell on a clean face, where a film that grows is crowded and rough. Energies are electronic, with no zero-point energy unless they say so. The slab is Ta27Si60, with its lowest 45 atoms held, in a cell of 1.53 nm² by 25 Å, with a dipole correction. Its k-mesh is 2×2 shifted for structures and 3×3 shifted for energies, which are extrapolated from a Gaussian smearing of 0.2 eV. Each energy had a search for lower electronic states. rev-vdW-DF2's also tested for a magnet, and the other methods have spin only where it found one. Wavenumbers are with the slab held still, so by the reduced mass the stretch of a bond to one of its atoms is too low, by up to about half where that atom is much the lighter. Reactants and products are each at their lowest found, and apart, from runs that aren't among those timed here. Atoms count as bonded within 1.22 times the sum of their covalent radii plus 0.1 Å, and hollows of different stacking aren't told apart.", "search": "The learned potential PET-MAD began 18 scans and 40 guesses with the bonds half made, and refined the lowest, which it also tried at 24 other places. Another learned potential climbed from 32 copies of the lowest tops. DFT tried 2 of the lowest paths, and a lower one may exist. Moves between sites and conformers are taken to be faster than the step. One calculator jumped between all these structures, which is the likely cause of any warning on its trajectory's energy.", "known_errors": ["Against 15 barriers of small molecules on Ru, Rh, Ir and NiAl, derived from measurements (three are those of functionals that match molecular beams, one of them RPBE), the mean absolute error was 0.41 eV (46% of the mean size) in rev-vdW-DF2, 0.50 (55%) in r²SCAN+rVV10, 0.35 (39%) in optB88-vdW and 0.16 (18%) in RPBE. On average rev-vdW-DF2 put the 7 from the gas 0.56 eV (77%) too low, the 5 splittings on the surface 0.29 eV (31%) too low and the 3 recombinations 0.28 eV (22%) too high. In rev-vdW-DF2, 29 differences between them of over 0.2 eV (0.87 on average) were 58% off, and 86% had the right sign. So rev-vdW-DF2 missed our pass mark (0.2 eV and 25%, with differences under 50% off and 85% right in sign). RPBE met it. Trends between faces are barely tested. No measured case had a halogen, a precursor or a large ligand, or was on Mo or a silicide.", "A random 162 steps were searched again on PET-MAD alone, about three times as hard and from another seed. In rev-vdW-DF2 its top was over 0.1 eV lower (about 14% of a typical barrier) in 24, and that much higher in 11. Only 10 of the lower ones were converged saddles that lead to the products, and those were at most 0.5 eV lower.", "As a test of the program alone, VASP made r²SCAN+rVV10 single points on the same structures for 1099 steps of smaller fragments without spin. Its barriers differed from our DFT code's by a mean 0.004 eV (0.6% of their mean size), and by at most 0.03."], "outcome": "The top is a saddle that was converged on DFT's forces, with a negative curvature along its mode. DFT relaxations from its two sides gave the structures before and after it. Those could stop at 0.05 eV/Å, so either may be a shelf and no true minimum.", "top_above_the_reactants_eV": {"rev-vdW-DF2": 0.04, "r²SCAN+rVV10": 0.04, "optB88-vdW": 0.05, "RPBE": 0.07, "range": "0.03 eV, of values near zero (0.01 eV without RPBE)"}, "reaction_energy_eV": {"rev-vdW-DF2": -0.96, "r²SCAN+rVV10": -1.03, "optB88-vdW": -0.91, "RPBE": -0.72, "range": "0.31 eV, 34% of their mean size (0.12 eV without RPBE)", "signs": "agree"}, "rates": {"about": "By transition-state theory, at kT/h over the highest in free energy of the top and the two sides, with no tunnelling, diffusion or count of equivalent paths. Where two fragments meet, a constant is per site, and is to be multiplied by both coverages. The adsorbate's atoms vibrate harmonically on a rigid slab, with imaginary modes and those under 50 cm⁻¹ raised to that, which understates the entropy of what is loosely bound.", "°C": [200, 300, 400], "forward": {"rev-vdW-DF2_zero_point_change_to_the_top_eV": -0.01, "rev-vdW-DF2_prefactor_over_the_top_at_300_°C_per_s": "3.9e+12", "log10_rate_constant_per_s": {"rev-vdW-DF2": [12.3, 12.4, 12.4], "r²SCAN+rVV10": [12.3, 12.3, 12.4], "optB88-vdW": [12.2, 12.3, 12.4], "RPBE": [11.9, 12.1, 12.1], "range": [0.4, 0.3, 0.3], "range_without_RPBE": [0.1, 0.1, 0.0]}}, "backward": {"rev-vdW-DF2_zero_point_change_to_the_top_eV": -0.02, "rev-vdW-DF2_prefactor_over_the_top_at_300_°C_per_s": "1.3e+13", "log10_rate_constant_per_s": {"rev-vdW-DF2": [2.6, 4.5, 5.8], "r²SCAN+rVV10": [1.9, 3.9, 5.3], "optB88-vdW": [3.1, 4.9, 6.1], "RPBE": [4.8, 6.3, 7.3], "range": [2.9, 2.4, 2.0], "range_without_RPBE": [1.2, 1.0, 0.8]}}}, "in_rev-vdW-DF2": {"apart": {"SiClI*": "Si to 1 Si and 1 Ta; I to 1 Ta", "I*": "I to 1 Si and 2 Ta", "SiCl*": "Si to 2 Si and 2 Ta"}, "along_the_path": {"before": {"eV_against_the_top_on_the_structures_mesh": -0.04, "parting_Si2–I3_Å": 2.65, "bonded": "Si to 1 Si and 1 Ta; I to 1 Ta"}, "top": {"eV_against_the_top_on_the_structures_mesh": 0.0, "parting_Si2–I3_Å": 2.97, "bonded": "Si to 2 Si and 1 Ta; I to 1 Si and 1 Ta"}, "after": {"eV_against_the_top_on_the_structures_mesh": -0.36, "parting_Si2–I3_Å": 4.04, "bonded": "Si to 2 Si and 1 Ta; I to 1 Si and 1 Ta"}}, "at_the_top": {"bonds_to_the_slab_Å": {"Si2–Si(s)": [2.4, 2.85], "Si2–Ta(s)": [2.5], "I3–Si(s)": [2.89], "I3–Ta(s)": [2.95]}, "own_bonds_Å": {"Cl1–Si2": 2.08, "Si2–I3": 2.97}, "bader_charge_e": -0.41, "bader_charges_e": {"Cl1": -0.72, "Si2": 0.65, "I3": -0.34}, "work_function_eV": {"clean": 4.94, "with_it": 4.86}, "d_band_centre_of_the_bonded_atoms_when_clean_eV": 0.62, "largest_move_of_a_slab_atom_Å": 0.17, "wavenumbers_cm-1": "76i 40 47 56 83 105 193 195 542", "structure_Å": "Cl1 0.00 0.00 3.06; Si2 0.29 -0.93 1.22; I3 0.26 -3.79 2.01; Ta(s) -0.14 -1.07 -1.23; Si(s) 0.70 1.39 -0.39; Si(s) 2.28 -1.61 0.06; Ta(s) 1.27 -3.99 -0.75; Si(s) -1.06 -5.24 -0.12"}}, "notes_on_the_results": {"doubts": ["I* moves an atom of the slab by 1.39 Å, so it doesn't simply lie on the face as that was cut."]}, "run_times": ["a search for a fragment's poses with the learned potential PET-MAD (90 atoms): 542 s on 16 vCPUs (AMD EPYC).", "a search for a step's saddles with the learned potential PET-MAD (90 atoms): 1,076 s on 16 vCPUs (AMD EPYC).", "rev-vdW-DF2 search for a saddle and its ends in our DFT code, with the learned potential PET-MAD choosing the steps (90 atoms): 1,137 s on 16 vCPUs (AMD EPYC).", "rev-vdW-DF2 relaxation of a slab in our DFT code (87 atoms): 36 s on 16 vCPUs (AMD EPYC).", "rev-vdW-DF2 single point on a slab in our DFT code, with a search for lower electronic states, 3 runs (87 to 90 atoms): 24 to 475 s each on 16 vCPUs (AMD EPYC).", "r²SCAN+rVV10 single point on a slab in our DFT code, with a search for lower electronic states, 2 runs (87 to 90 atoms): 135 to 345 s each on 16 vCPUs (AMD EPYC).", "optB88-vdW single point on a slab in our DFT code, with a search for lower electronic states, 2 runs (87 to 90 atoms): 43 to 89 s each on 16 vCPUs (AMD EPYC).", "RPBE single point on a slab in our DFT code, with a search for lower electronic states, 2 runs (87 to 90 atoms): 48 to 70 s each on 16 vCPUs (AMD EPYC).", "searches for saddles and their ends with a learned potential, and not DFT (90 atoms): 11 s on one shared H100.", "rev-vdW-DF2 force constants of an adsorbate by finite differences in our DFT code (90 atoms): 598 s on 16 vCPUs (AMD EPYC)."]}